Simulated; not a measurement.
{"formula": "BaCa5", "space_group": "Cm", "property": "orbital make-up of the electronic states", "method": {"name": "r²SCAN, with Löwdin's projections of the states", "program": "our DFT code", "known_error": "In our tests on 61 crystals, our DFT code and VASP agreed within 0.05 eV on a centre and 1 point on a share nine times in ten, but another choice of orbitals often changes a share by 10 to 60% of itself, and typically moves a centre by 0.1 eV, or by 0.3 for an early metal's d and 0.7 for a metal's p."}, "notes": ["Our DFT code projects the states on free atoms' orbitals, made orthogonal by Löwdin's method, and our own script averages over energy, so counts and shares are approximate.", "Densities of states are of both spins, and are converged to about 5%, except beside narrow peaks and in dips. Those at the Fermi level are averaged over about 0.1 eV, so beside a steep edge they take in its tail.", "The rest of the states lies in shells that aren't named, such as most elements' outer s, or in no orbital, as between the atoms. Most metals' empty p shells aren't projected on, so their neighbours' counts and shares take in part of that weight.", "The empty d shells of Ba and Ca are projected on for the shares, and not for the counts.", "The d shells of Ba and Ca are wide enough to take in part of the neighbours' states, so their weight at the Fermi level can be too high."], "caution": "Some of these results are doubtful; see the notes after them.", "values": {"states_at_the_fermi_level_per_eV_per_atom": 0.49, "mean_states_per_eV_per_atom_in_ranges_from_the_fermi_level": {"−1.5 to 0 eV": 0.83, "−0.3 to 0 eV": 0.85, "0 to 0.3 eV": 0.79, "0 to 1.5 eV": 1.37}, "shares_at_the_fermi_level_percent": {"Ca 3d": 51, "Ba 5d": 24, "the rest": 25}, "states_at_the_fermi_level_per_eV_per_atom_of_its_element": {"Ba 5d": 0.69, "Ca 3d": 0.3}, "filled_shells": null}, "structure": {"cell": {"a": 14.99, "b": 4.029, "c": 9.607, "beta": 104.98}, "sites": [["Ba", "2a", 0, 0, 0], ["Ca", "2a", 0.0515, 0, 0.6033], ["Ca", "2a", 0.3253, 0, 0.6555], ["Ca", "2a", 0.3789, 0, 0.2833], ["Ca", "2a", 0.6665, 0, 0.3387], ["Ca", "2a", 0.7249, 0, 0.941]], "relaxed_in": "r²SCAN", "starting_structure": "a calculated one from the Alexandria database"}, "ground_state": {"method": "r²SCAN", "program": "our DFT code", "energy_above_hull_meV_per_atom": 7, "magnetic_order": "ferromagnetic"}, "notes_on_the_results": {"notes": ["Within 1.5 eV of the Fermi level the density of states, per eV and atom and averaged over about 0.1 eV, is highest (1.92) at the upper end of that range. Within 1.5 eV of the Fermi level it is lowest (0.49) at the Fermi level.", "A run for this analysis departs from the ground state's: a moment differs by 0.17 μB. So one of the two isn't converged, or they are in different states. For that reason its figures, which follow, don't count as the crystal's values. Filled states per atom, of the shells that this analysis covers, with their centre, and in brackets their mean energies around the 10% and the 90% mark: Ba 5p, 6.0 electrons at −14.36 eV (−14.59 to −14.21). Energies are from the Fermi level, and states are counted down to −17 eV. A shell may have gaps between its marks, and a little weight in a distant band can pull either one far out.", "The remaining notes are on the crystal's structure and ground state.", "The crystal lies 7 meV per atom above another structure of this formula, one from Alexandria in space group P-62m.", "DFT often gives a metal weak moments that the real one lacks, so this one's may not be real."]}, "run_times": {"this_property": ["Our DFT code, r²SCAN single point with density of states, 5 runs (6 atoms, 2,023-point k-mesh for the density of states, spin-polarised): from 6.5 min to 29 min (both of those: 1,176 k-points) on 16 vCPUs, summing to 70 min.", "Of these, the runs added for the analysis of the Fermi level (methods run: r²SCAN) used 2.2 vCPU-hours.", "Of these, the runs added for the analysis of the shells (methods run: r²SCAN) used 16 vCPU-hours.", "A calculation may also rest on runs that weren't added for it."]}}